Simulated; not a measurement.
{"formula": "SrMg2Zn2In2", "space_group": "R-3m", "property": "optical response and colour of a metal", "method": {"name": "r²SCAN", "program": "dft", "known_error": "In our tests on 21 metals, its reflectance near 633 nm missed the measured one by 4 percentage points in the median, but by 19 to 28 in copper, TiN and AuAl₂, and in an earlier test by 38 in VN."}, "notes": ["The spectrum is that of independent particles, without local fields or spin–orbit coupling. The free electrons' damping isn't calculated, but taken as 0.1 eV. The transitions between bands are smeared by 0.1 eV, and their lifetimes, which would smooth peaks and dips, are left out.", "A reflectance is a flat surface's at normal incidence, and the colour is that of its mirror reflection in daylight. They and ε are means over polarisations. The film is free-standing and has that mean ε, and the sunlight is AM1.5G. The sphere is far smaller than the wavelength, and a value for a range is a mean over photon energy. The dip is the lowest clear local minimum from 390 to 750 nm, and its place is only rough.", "The lowest plasmon is taken as the first energy at which ε₁ rises through zero with an ε₂ under 2, or under 5 if that zero is sharp. The strongest peak of energy loss can lie far higher. Over 8 eV ε₁ often grazes zero, so the plasmon can be many eV wide, and another zero could have counted. Its energy hasn't been tested against measurement."], "values": {"unscreened_plasma_energy_of_free_electrons_eV": 4.22, "least_unscreened_plasma_energy_over_polarisations_eV": 2.93, "polarisation_of_plasmon_and_onset": "across c", "lowest_plasmon_eV": 11.12, "interband_onset_eV": null, "reflectance_percent": {"450 nm": 62, "550 nm": 62, "633 nm": 59, "650 nm": 58}, "permittivity_at_633_nm": {"ε1": 4.0, "ε2": 31}, "dip_in_reflectance": {"wavelength_nm": 710, "reflectance_percent": 55}, "interband_ε2": {"0.5 eV": 13, "0.75 eV": 16, "1 eV": 22, "1.25 eV": 28, "1.5 eV": 30, "2 eV": 31, "3 eV": 13, "5 eV": 3.1}, "colour_CIELAB": {"L*": 83, "a*": -3, "b*": -1, "C*": 3}, "sunlight_absorbed_by_an_opaque_piece_percent": 41, "daylight_through_a_10_nm_film_percent": 14, "width_of_hyperbolic_range_eV": 0.0, "absorption_of_a_small_sphere_in_water_um2_per_um3": {"400 to 700 nm": 11, "700 to 1350 nm": 4.0}, "mean_interband_ε2_from_800_to_2500_nm": 22}, "structure": {"cell": {"a": 4.628, "c": 27.377}, "sites": [["Sr", "3a", 0, 0, 0], ["Mg", "6c", 0, 0, 0.1362], ["Zn", "6c", 0, 0, 0.4193], ["In", "6c", 0, 0, 0.2489]], "relaxed_in": "r²SCAN", "starting_structure": "a calculated one from the Alexandria database"}, "ground_state": {"method": "r²SCAN", "program": "dft", "energy_above_hull_meV_per_atom": 66, "magnetic_order": "none"}, "notes_on_the_results": {"notes": ["The free electrons' plasma energy is 4.22 eV (4.7 across c and 2.9 along c). The plasmon is given for light polarised across c, where the crystal conducts best. That polarisation's ε₁ first rises through zero at 0.81 eV, but with an ε₂ of 29 that is too damped to count as a plasmon. The lowest zero that is sharp, or has little loss, is the plasmon at 11.12 eV.", "Up to 8 eV, the mean ε₂ of the transitions between bands has local peaks of 32 at 1.4 eV and 30 at 2.1 eV. For light polarised across c, the ε₂ of the transitions between bands is already over 1 at 0.3 eV, the lowest energy that is looked at, so no onset is given. A clear window, in which it stays under 1 just above the plasmon, is looked for only where the plasmon lies under 5 eV.", "At 633 nm, depending on the polarisation, it reflects 60% across c and 57% along c, a contrast of 2 points by the unrounded values.", "The absorption of a small sphere of it in water has no strong, clear peak between 0.5 and 5 eV, but rises to 126 μm² per μm³ by 5 eV. The sphere's plasmon needs ε₁ near −3.5 and a small ε₂.", "From 0.62 eV to 0.81 eV, ε₁ is negative for one polarisation and positive for another, and that is the widest of several such stretches. But to count as hyperbolic it has to be larger in size than ε₂ in both, and no such range is 0.05 eV wide. Within that stretch it comes nearest at 0.67 eV, where ε is −15 + 25i across c and 4.3 + 6.1i along c."]}, "run_times": {"this_property": ["r²SCAN single point with independent-particle optics (7 atoms, 432 k-points, 94 bands, k·p interpolation between the k-points): 81 s on 4 vCPUs (AMD EPYC)."]}}